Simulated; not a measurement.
{"formula": "Ba2CaOsN4", "space_group": "Pmmn", "property": "refractive index and optical absorption", "method": {"name": "r²SCAN by independent particles, moved to HSE06's gap, without excitons, local fields, phonons or spin–orbit coupling", "program": "dft"}, "notes": ["The onsets share the error of HSE06's gap. In our tests on 13 compounds of Ru, Rh or Os without moments, to which it gave under 2.3 eV, HSE06's gap was always wider than the measured one, by 0.35 eV on average.", "Coordinates of k are in the reciprocal axes of the conventional cell."], "caution": "Some of these results are doubtful; see the notes after them.", "values": {"refractive_index_at_long_wavelengths": 2.95, "electronic_permittivity": 8.73, "refractive_index_at_589_nm": 2.41, "refractive_index_at_589_nm_by_polarisation": {"along a": 1.54, "along b": 2.42, "along c": 3.15}, "birefringence_at_long_wavelengths": 0.27, "birefringence_at_589_nm": 1.606, "abbe_number": null, "onset_of_direct_absorption_at_1_per_μm_eV": 1.1, "onset_above_band_gap_eV": 0.06, "onset_of_direct_absorption_at_10_per_μm_eV": 1.16, "direct_absorption_at_589_nm_per_μm": 18, "efficiency_of_an_ideal_solar_cell_0.5_μm_thick_by_direct_absorption_percent": 30.6}, "structure": {"origin_choice": 2, "cell": {"a": 6.028, "b": 7.776, "c": 6.492}, "sites": [["Ba", "4e", 0.25, 0.0117, 0.2234], ["Ca", "2a", 0.25, 0.25, 0.7676], ["Os", "2b", 0.25, 0.75, 0.7853], ["N", "4e", 0.25, 0.5501, 0.6501], ["N", "4f", 0.5297, 0.25, 0.9976]], "relaxed_in": "r²SCAN", "starting_structure": "a calculated one from the Alexandria database"}, "ground_state": {"method": "r²SCAN", "program": "dft", "energy_above_hull_meV_per_atom": 49, "magnetic_order": "none"}, "notes_on_the_results": {"notes": ["The shift to HSE06's gap, of 0.72 eV, is probably set by d or f levels. It would then be false for the other transitions, and this spectrum far from the real one.", "Every transition is moved up by 0.72 eV, which makes the least direct gap 1.10 eV, as in HSE06. The band gap in HSE06 is 1.04 eV, and without phonons nothing is absorbed between the two.", "The transition across r²SCAN's least direct gap, at a point near k = (0.41, 0.33, 0.47), is weak: its Kane energy 2|p|²/m is 0.03 eV, as a mean over polarisations (0.00 along a, 0.00 along b and 0.10 along c). The first transition at that point whose mean Kane energy is 1 eV or more lies 2.58 eV higher. But absorption is strong just above that gap, so the transition across the least direct gap doesn't describe the edge.", "The polarisations' onsets lie close together: their spread, from where one reaches 1 per μm to where all do, is 0.02 eV.", "Up to 8 eV, the mean ε₂, smoothed by 0.1 eV, has 6 peaks, of which the lowest in energy and the most prominent are 7.6 at 1.3 eV, 5.9 at 5.1 eV, 6.0 at 6.6 eV and 7.3 at 7.4 eV.", "Light of 589 nm lies above the direct gap, so the index there is the real part of a complex one, which we haven't tested and which can change fast with the wavelength. The mean index doesn't rise from 656 nm to 486, where it is 2.70 and 2.37, so it has no Abbe number.", "Sunlight (AM1.5G) offers 45.9 mA/cm² above the band gap of 1.04 eV, of which a film 500 nm thick on a mirror, with no reflection at its front, absorbs 44.1 by direct transitions. With only the radiative loss of a perfect absorber with that gap, a film's efficiency would be 30.6%. That is as uncertain as the absorption near the edge.", "The shift exceeds the gap that it corrects, so the strength of the absorption near the edge is uncertain. If p, d or f levels of Os form a band edge, spin–orbit coupling mixes them, which can brighten a weak or forbidden transition, though not one that parity forbids.", "Spin–orbit coupling, which is left out, widens the least direct gap by 0.08 eV, and may move the onsets by as much.", "The remaining notes are on the crystal's structure and ground state.", "In r²SCAN, a gap as narrow as this crystal's is often half the real one, or less."], "on_the_method": {"known_error": "In our test on pyrite, in which so large a shift was set by d levels, this method put the edge of absorption over 1 eV too high."}}, "run_times": {"this_property": ["HSE06 single point with band energies (16 atoms, 54 k-points, bands at 9 k-points): 44 s on 16 vCPUs (Intel Xeon).", "r²SCAN single point with independent-particle optics (16 atoms, 120 k-points, 60-point k-mesh for the optics, 166 bands, k·p interpolation between the k-points): 96 s on 4 vCPUs (Intel Xeon).", "r²SCAN single point with independent-particle optics (16 atoms, 120 k-points, 1 k-point for the optics, 60 empty bands): 36 s on 4 vCPUs (Intel Xeon).", "Together these used 21 vCPU-minutes."]}}